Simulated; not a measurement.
{"formula": "ZnMoTeO6", "space_group": "P2_12_12", "property": "refractive index and optical absorption", "method": {"name": "r²SCAN+rVV10 by independent particles, moved to HSE06's gap, without excitons, local fields, phonons or spin–orbit coupling", "program": "dft", "known_error": "In our tests on 54 crystals with direct gaps over 1.2 eV, it missed the refractive index measured below the gap by 3% on average, while Abbe numbers were about a quarter too high, and absorption near the edge was often only half the measured."}, "notes": ["Local fields would lower the index and the absorption most for light polarised perpendicular to its layers. In our tests on four layered semiconductors, that index less the one within the layers was 0.2 to 0.6 too high, so a large birefringence may be half the real one, and a small one many times too small or of the wrong sign. If p, d or f levels of Te form a band edge, spin–orbit coupling mixes them, which can shrink the spread between polarisations.", "The onsets share the error of HSE06's gap. In our tests on 35 oxides of early transition metals to which it gave over 4 eV, HSE06's gap was always wider than the measured one, mostly an edge of absorption, by 1.0 eV on average.", "Coordinates of k are in the reciprocal axes of the conventional cell.", "The remaining notes are on the crystal's structure and ground state.", "In a wide-gap oxide of Ti, V, Nb, Ta, Mo or W, the gap in r²SCAN+rVV10 is typically 0 to 15% below the measured edge of absorption, by our tests."], "structure": {"cell": {"a": 5.019, "b": 5.241, "c": 8.812}, "sites": [["Zn", "2a", 0, 0, 0.0237], ["Mo", "2b", 0, 0.5, 0.6892], ["Te", "2b", 0, 0.5, 0.2478], ["O", "4c", 0.1523, 0.2845, 0.5722], ["O", "4c", 0.2238, 0.6745, 0.1072], ["O", "4c", 0.2367, 0.1772, 0.2068]], "relaxed_in": "r²SCAN+rVV10", "starting_structure": "a measured one from the Crystallography Open Database"}, "values": {"refractive_index_at_long_wavelengths": 2.18, "electronic_permittivity": 4.76, "refractive_index_at_589_nm": 2.26, "refractive_index_at_589_nm_by_polarisation": {"along a": 2.28, "along b": 2.36, "along c": 2.12}, "birefringence_at_long_wavelengths": 0.204, "birefringence_at_589_nm": 0.237, "abbe_number": 22, "onset_of_direct_absorption_at_1_per_μm_eV": 4.26, "onset_above_band_gap_eV": 0.12, "onset_of_direct_absorption_at_10_per_μm_eV": 4.38, "direct_absorption_at_589_nm_per_μm": 0, "efficiency_of_an_ideal_solar_cell_0.5_μm_thick_by_direct_absorption_percent": 0.0}, "ground_state": {"method": "r²SCAN+rVV10", "program": "dft", "energy_above_hull_meV_per_atom": 13, "magnetic_order": "none"}, "notes_on_the_results": {"notes": ["Every transition is moved up by 0.94 eV, which makes the least direct gap 4.26 eV, as in HSE06. The band gap in HSE06 is 4.13 eV, and without phonons nothing is absorbed between the two.", "The transition across r²SCAN+rVV10's least direct gap, at a point near k = (0.44, 0, 0.5), is allowed: its Kane energy 2|p|²/m is 1.1 eV, as a mean over polarisations (3.2 along a, 0.00 along b and 0.00 along c). Another strong transition lies only 0.09 eV higher, and isn't counted.", "Some polarisation reaches 1 per μm at 4.26 eV, and at 4.38 eV all of them do, a spread of 0.12 eV. By axis, it is first reached at 4.26 eV along a, 4.35 eV along b and 4.38 eV along c.", "Up to 11 eV, the mean ε₂, smoothed, has peaks of 4.7 at 4.6 eV, 5.8 at 6.6 eV and 6.7 at 7.9 eV."]}, "run_times": {"this_property": ["HSE06 single point with band energies (18 atoms, 24 k-points, bands at 7 k-points): 1.8 min on 16 vCPUs (Intel Xeon).", "r²SCAN+rVV10 single point with independent-particle optics, 2 runs (18 atoms, 72 k-points): 36 s (1 k-point for the optics, 38 empty bands) and 5.1 min (62 empty bands) on 4 vCPUs (AMD EPYC).", "Together these used 51 vCPU-minutes."]}}